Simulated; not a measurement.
{"formula": "Ag3Sn2Ge3P6", "space_group": "I-43m", "property": "point defect", "of": {"defect": "S on P's site"}, "method": {"name": "r²SCAN supercell at one k-point, searched from several starting structures in PBEsol, corrected for its size, and set against HSE06's band edges", "program": "VASP 6.6.1, with our DFT code for the band edges and the permittivity, and pydefect 0.10.1 for the correction", "known_error": "Twenty donors' levels were 0.15 eV from measured ones on average, but the seven deeper than 0.1 eV were 0.4 off and the worst 1.4; formation energies were 0.5 eV off for Schottky and Frenkel pairs, nearly all in halides, and a like calculation of neutral oxygen vacancies was 0.8 eV off."}, "notes": ["Charges from +1 to −1 were calculated, in a supercell of 56 atoms whose images lie 10.5 Å apart. There, at one mean-value k-point, away from Γ, VASP relaxed eleven defect structures with PBEsol, and then, with r²SCAN, the best at each charge that the defect held. A relaxation stops, often at its first step in the second functional, once it is predicted to gain under 4 meV more in the first or 8 meV in the second, and that gain is counted. One that runs out of steps may have up to 50 meV left. The size correction (after Kumagai and Oba) uses a static permittivity of 19.5, from our DFT code's perturbation theory with r²SCAN. That functional gives this crystal a direct gap of only 0.35 eV, so the permittivity is a rough one, from a coarse k-mesh that avoids the points of high symmetry."], "caution": "Some of these results are doubtful; see the notes after them.", "structure": {"cell": {"a": 10.541}, "sites": [["Ag", "12e", 0.1941, 0, 0], ["Sn", "8c", 0.2064, 0.2064, 0.2064], ["Ge", "12d", 0.25, 0.5, 0], ["P", "24g", 0.1253, 0.1253, 0.6341]], "relaxed_in": "r²SCAN", "starting_structure": "a measured one from the Crystallography Open Database"}, "values": {"host_band_gap_eV": 0.5, "stable_charges": [1, -1], "further_charges_may_be_stable": true, "transition_levels": [{"charges": "+1/-1", "above_valence_band_eV": 0.45, "below_conduction_band_eV": 0.05}], "formation_energy_with_fermi_level_at_valence_band_top_eV": {"+1": 1.0, "-1": 1.9}, "formation_energy_with_fermi_level_in_mid_gap_eV": 1.25, "growth_for_these_energies": {"favours_the_defect": "most", "chemical_potentials_from_elements_at_0_K_eV": {"S": -0.84, "P": -0.12}, "in_equilibrium_with": ["elemental Ag", "solid Ag₃SnP₇ from the Materials Project", "solid SnS from the Materials Project", "solid Ag₃Ge₅P₆ from the Materials Project"]}}, "ground_state": {"method": "r²SCAN", "program": "our DFT code", "energy_above_hull_meV_per_atom": 0, "magnetic_order": "none"}, "notes_on_the_results": {"notes": ["Aligned by the mean electrostatic potential, HSE06's valence-band top lies 0.08 eV below r²SCAN's, and its conduction-band bottom 0.09 eV above r²SCAN's, whose gap is 0.33 eV with the supercell's settings. These values leave out spin–orbit coupling, which hardly changes the ground state's gap. Unless it is said below, a deep level stays put while those edges move, so its depth changes by that edge's shift.", "The level (+1/−1) takes more than one electron at once, but there the charge 0 lies 0.04 eV higher by a hydrogen-like estimate, so near that a negative U isn't shown.", "At a charge of +1, it has 2 Ge at 2.36 Å, 1 Sn at 2.71 Å and 1 Ag at 2.84 Å, where P had 2 Ge at 2.34 Å, 1 Ag at 2.60 Å and 1 Sn at 2.62 Å. At a charge of −1, it has 1 Ge at 2.23 Å, 1 Ag at 2.61 Å and 1 Sn at 2.64 Å, where P had 2 Ge at 2.34 Å, 1 Ag at 2.60 Å and 1 Sn at 2.62 Å (of which 1 Ge is now 3.00 Å away), and lies 0.8 Å off the site.", "The level (+1/−1) lies so near the conduction-band bottom that the charge −1 may not be stable. Only the nearest neighbours are listed, so longer bonds may be left out.", "The remaining notes are on the crystal's structure and ground state.", "The ground state's band edges weren't searched for again with spin–orbit coupling, so its gap with that may be too wide.", "In r²SCAN, a gap as narrow as this crystal's is often half the real one, or less."]}, "run_times": {"this_property": ["Our DFT code, r²SCAN single point (28 atoms, 3×3×3 k-mesh): 25 s on 4 vCPUs (AMD EPYC).", "Our DFT code, HSE06 single point with band energies (28 atoms, 3×3×3 k-mesh, bands at 4 k-points): 2.5 min on 32 vCPUs (AMD EPYC).", "Our DFT code, r²SCAN single point with band energies (28 atoms, 32 k-points, bands at 4 k-points): 43 s on 4 vCPUs (AMD EPYC).", "Our DFT code, r²SCAN DFPT permittivity and Born charges with their ground state (28 atoms, 3×3×3 k-mesh): 13 min on 16 vCPUs (AMD EPYC).", "Our DFT code, r²SCAN DFPT Γ-point phonons with their ground state (28 atoms, 3×3×3 k-mesh): 43 min on 16 vCPUs (AMD EPYC).", "pydefect, finite-size charge corrections, 10 runs: 2 s each on 4 vCPUs (Intel Xeon), summing to 20 s.", "Its runs, timed or not, include those on the perfect crystal, and any on an element, but not those behind its hull of competing phases."]}}